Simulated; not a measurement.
{"formula": "Fe6OF11", "space_group": "Amm2", "property": "effective masses", "method": {"name": "r²SCAN+U without spin–orbit coupling or phonons, as the bare bands' conductivity masses, averaged over each edge's carriers at 300 K", "program": "The DFT code and BoltzTraP2 26.3.1"}, "notes": ["A carrier's mass is the harmonic mean over directions.", "The distance to the next band is the least at one k-point, among the states within 0.1 eV of the edge.", "A density-of-states mass is that of one band with both spins which would hold as many carriers.", "The moments are held in their order, which a real crystal may have lost at 300 K. Another order, even of nearly the same energy, can halve or double a heavy mass.", "Values are capped at 50 mₑ. A heavier mass is only rough, and the interpolation's noise can make it far too light.", "The calculated cell is nearly 3 copies of a smaller one. That folds the bands, so the next band can be the same one, brought from another wavevector.", "These masses can depend strongly on the U, and with the same U two codes differed by a quarter in one of our tests. Real carriers in such a crystal may hop as small polarons, which are left out.", "The remaining notes are on the crystal's structure and ground state.", "In our tests on five chlorides and bromides, the gap in r²SCAN with a U was up to 1.5 eV too narrow. We have tested no fluoride, whose gap may be several eV too narrow.", "r²SCAN+U can choose the wrong magnetic order, or give one to a crystal that really has none."], "caution": "Some of these results are doubtful; see the notes after them.", "structure": {"cell": {"a": 3.215, "b": 6.721, "c": 19.976}, "sites": [["Fe", "2a", 0, 0, 0], ["Fe", "2a", 0, 0, 0.3257], ["Fe", "2a", 0, 0, 0.6631], ["Fe", "2b", 0.5, 0, 0.1498], ["Fe", "2b", 0.5, 0, 0.4939], ["Fe", "2b", 0.5, 0, 0.8312], ["O", "2a", 0, 0, 0.0975], ["F", "2a", 0, 0, 0.2244], ["F", "2a", 0, 0, 0.4256], ["F", "2a", 0, 0, 0.564], ["F", "2a", 0, 0, 0.7621], ["F", "2a", 0, 0, 0.8983], ["F", "4e", 0.5, 0.2019, 0.3262], ["F", "4e", 0.5, 0.2052, 0.9939], ["F", "4e", 0.5, 0.2076, 0.6648]], "relaxed_in": "r²SCAN+U (U = 2.5 eV on Fe)", "starting_structure": "a calculated one from the Materials Project"}, "values": {"electron_mass_mₑ": 17, "electron_masses_by_direction_mₑ": {"along a": 6.2, "along b": "over 50", "along c": "over 50"}, "electron_density_of_states_mass_mₑ": 13, "effective_density_of_conduction_states_at_300_K_per_cm3": 1.2e+21, "distance_to_the_next_conduction_band_of_its_spin_eV": 0.0, "distance_to_the_conduction_bottom_of_the_other_spin_eV": 2.19, "hole_mass_mₑ": 18, "hole_masses_by_direction_mₑ": {"along a": 6.0, "along b": "over 50", "along c": "over 50"}, "hole_density_of_states_mass_mₑ": 9.9, "effective_density_of_valence_states_at_300_K_per_cm3": 7.8e+20, "distance_to_the_next_valence_band_of_its_spin_eV": 0.24, "distance_to_the_valence_top_of_the_other_spin_eV": 0.17}, "ground_state": {"method": "r²SCAN+U", "program": "dft", "energy_above_hull_meV_per_atom": 15, "magnetic_order": "ferrimagnetic"}, "notes_on_the_results": {"notes": ["Electrons: 6.22 mₑ along a, 78 along b and over 100000 along c, with a harmonic mean of 17.3. Their density-of-states mass, that of one band with both spins which would hold as many carriers as all their valleys do, is 13.1 mₑ. At the edge's own wavevector, the next band of its spin lies 0.04 eV higher. Among the states within 0.1 eV of the edge, that vertical distance falls to zero. The other spin's edge lies about 2.19 eV higher.", "Holes: 6.03 mₑ along a, 470 along b and over 100000 along c, with a harmonic mean of 17.9. Their density-of-states mass, that of one band with both spins which would hold as many carriers as all their valleys do, is 9.91 mₑ. At the edge's own wavevector, the next band of its spin lies 0.27 eV lower. Among the states within 0.1 eV of the edge, that vertical distance falls to about 0.24 eV. The other spin's edge lies about 0.17 eV lower.", "The gap of these bands, 0.53 eV, is well under HSE06's, 1.03, but HSE06 can overstate the gaps of such compounds, so either may be the nearer.", "The real crystal may be a metal, without these band edges."], "on_the_method": {"known_error": "We have no test on magnets or on bands as narrow as its electrons' and holes', whose masses depend strongly on the functional and the U, and whose real carriers often hop as small polarons."}}, "run_times": {"this_property": ["r²SCAN+U single point with band energies, 5 runs (18 atoms, 168 k-points, spin-polarised): from 16 s (bands at 54 k-points) to 2.5 min (bands at 320 k-points) on 16 vCPUs, summing to 6.4 min.", "BoltzTraP2, band interpolation and Boltzmann transport (18 atoms, 7 bands, 149 irreducible k-points): 5 s on 4 vCPUs (Intel Xeon).", "Together these used 1.7 vCPU-hours."]}}